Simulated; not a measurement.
{"formula": "ZrVF6", "space_group": "Fm-3m", "property": "surface energy and band edges", "of": {"face": "(1 1 1)", "termination": "half a plane of V, with 3 F at 1.19 Å beneath it as cut"}, "method": {"name": "r²SCAN+U (U = 1 eV on V) on a slab", "program": "dft"}, "notes": ["The cut leaves half of one plane on each side, and a face that ends in a whole plane can have very different values.", "The cut breaks 10.4 V–F (2.07 Å) bonds per nm², for the two new faces together.", "With a U, the d or f electrons at a face may have several states, and no other was sought.", "The slab is bare and stoichiometric. A learned potential (PET-OMat) chose its cut and starting positions, from which r²SCAN+U relaxed it, with its middle held.", "The remaining notes are on the crystal's structure and ground state.", "In our tests on five chlorides and bromides, the gap in r²SCAN with a U was up to 1.5 eV too narrow. We have tested no fluoride, whose gap may be several eV too narrow.", "r²SCAN+U can choose the wrong magnetic order, or give one to a crystal that really has none."], "caution": "Some of these results are doubtful; see the notes after them.", "structure": {"cell": {"a": 8.162}, "sites": [["Zr", "4a", 0, 0, 0], ["V", "4b", 0.5, 0.5, 0.5], ["F", "24e", 0.2467, 0, 0]], "relaxed_in": "r²SCAN+U (U = 1 eV on V)", "starting_structure": "a measured one from the Crystallography Open Database", "slab": {"atoms": 48, "thickness_A": 14.1, "surface_cell": {"a": 5.77, "b": 10.0, "gamma": 90.0}}}, "values": {"surface_energy_J_per_m2": null, "ionisation_energy_eV": null, "electron_affinity_eV": null}, "ground_state": {"method": "r²SCAN+U", "program": "dft", "energy_above_hull_meV_per_atom": 2, "magnetic_order": "antiferromagnetic"}, "notes_on_the_results": {"notes": ["More than 3.5 Å below the face, neighbouring atoms move 0.5 Å against each other as the slab relaxes, so it may no longer be a piece of this crystal. So its figures are unreliable, and none is given as a value."], "on_the_method": {"known_error": "None applies, since it gives no value."}}, "run_times": {"this_property": ["The learned potential PET-OMat, first guess at the structure, which DFT may not use (16 atoms): 8 s on 4 vCPUs (Intel Xeon).", "The learned potential PET-OMat, screening and relaxations of candidate slabs, 3 runs (at most 96 atoms): from 96 s (1 face) to 6.1 min (8 faces) on 16 vCPUs (AMD EPYC), summing to 13 min.", "r²SCAN+U relaxation in a fixed cell, 6 runs (spin-polarised, cell with vacuum): from 19 s (32 atoms, 9 k-points, 4 steps) to 5.1 min (80 atoms, 6 k-points, 12 steps) on 16 vCPUs (AMD EPYC), summing to 12 min.", "r²SCAN+U single point, 6 runs (spin-polarised, cell with vacuum): from 25 s (32 atoms, 16 k-points) to 2.8 min (80 atoms, 12 k-points) on 16 vCPUs (AMD EPYC), summing to 7.3 min.", "r²SCAN+U single point, 4 runs (spin-polarised): from 11 s (16 atoms, 48 k-points) to 34 s (32 atoms, 9 k-points, cell with vacuum) on 4 vCPUs (AMD EPYC), summing to 83 s.", "r²SCAN+U single point with band energies, 2 runs (spin-polarised, cell with vacuum): 66 s (48 atoms, 16 k-points, bands at 17 k-points) and 3.7 min (80 atoms, 12 k-points, bands at 18 k-points) on 16 vCPUs (AMD EPYC).", "r²SCAN+U single point with band energies (16 atoms, 32 k-points, bands at 1 k-point, spin-polarised): 10 s on 4 vCPUs (AMD EPYC).", "HSE06 single point with band energies (16 atoms, 32 k-points, bands at 1 k-point, spin-polarised): 23 s on 16 vCPUs (AMD EPYC 9R45).", "HSE06 single point (32 atoms, 9 k-points, spin-polarised, cell with vacuum): 29 min on 16 vCPUs (AMD EPYC).", "Together these used 18 vCPU-hours.", "These runs were for 4 cuts of its faces together."]}}